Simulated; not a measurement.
{"series": "Guests put into the same voids of amorphous Ni₅₅W₄₅, in which only the guest changes", "guest": "Bi", "host": "amorphous Ni₅₅W₄₅", "what": "One extra Bi atom, put in turn into each cell's roomiest void and the roomiest that lies 4.5 Å or more from that, and the lowest way that was found out of the place in which it comes to rest. That can be the site of a host atom, which it has pushed away. These are single hops, often uphill or with neighbours moving too, and not a path across the film.", "method": "Plane-wave PAW DFT in our DFT code, in neutral cells at the host's own lattice, with a Gaussian smearing of 0.1 eV and no vibrational terms. r²SCAN relaxed the atoms to about 0.025 eV/Å, and ran climbing-image elastic bands to 0.06, at the one k-point (¼, ¼, ¼) and without the program's default test that a top has only one unstable direction. Its energies are single points with a search for lower electronic states, on a shifted 2×2×2 mesh, with a smooth cutoff centred on 510 eV, and are extrapolated to no smearing. PBEsol and RPBE have the same structures, scaled to the host's volume in that functional, with no relaxation or search of their own, so a very low barrier can come out negative. They start from r²SCAN's state, or for a foreign guest from V to Ni afresh, with a moment on it.", "search": "The learned potential PET-MAD-S 1.6 let the guest fall, up to six times, to any lower state that it found within 2 Å or behind a barrier under 0.3 eV. It then pulled it in up to 16 directions until it rested in a well 2 Å or more away, and relaxed up to six of those paths. r²SCAN ran up to four of the lowest. From r²SCAN's start, another learned potential then made bands to up to 32 points around the guest, and r²SCAN ran up to three of the lowest. Where r²SCAN met a lower start, both searches proposed again from there, for up to six rounds in all. r²SCAN's lowest band from the last start that moves the guest 1.8 Å or more is given, with any that ends in a well preferred.", "definitions": "The solution energy is the cell's with the guest, less the host's and that of an atom of the guest's element. Where the host relaxed to a lower state once the guest was taken out, that state is the reference (host_settled_by_eV). The barrier is the path's top over its start, and the top over the element is the sum of those two. Any settling of the glass along the path counts in its top and end. An element's reference is its crystal, relaxed in each functional: rhombohedral Bi. A rate is (kT/h) exp(−barrier/kT), with that prefactor assumed, for a guest that is already at the start. It ignores the hop back, and so is no rate of diffusion. Neighbours lie within 0.45 Å of the sum of the two covalent radii. Charges and volumes are Bader's, and are null where the program warned of unstable basins at or beside the guest, and for Be, whose charges proved erratic. Moments are Hirshfeld's, and in a host that is otherwise no magnet a small one on the cell alone may be an artefact. atoms_near lists those within 3.6 Å of the guest, by their x, y and z from it in Å. band is at the one k-point, and gives each image's distance of the guest from its start in Å, and its energy in eV. Of the other bands, an unfinished one was usually stopped as too high, so its top is no saddle, and one to no well ends under 0.05 eV below its top. band's_warnings are the program's own codes. estimated_change_at_a_relaxed_volume_eV comes from the pressures and the bulk modulus, and isn't included in any value.", "lab_check": "This missed its check. In 16 scored cases in glasses of metals alone, the main method's mean barrier was on average 48% from the measured activation energy of diffusion (Hahn et al., 1987; Dörner and Mehrer, 1991; Sharma et al., 1994; Faupel et al., 2003; Rigoni et al., 2024), and too low in all, where our mark was 20%. So these single hops' barriers and rates shouldn't be taken for those of long-range diffusion. Changes between guests in one glass were off by a mean of 0.18 eV, or 65% of their measured size, and 8 of the 8 over 0.3 eV had the right sign. Ag's mean barrier in CuZr was 32% over a doubtful measurement that we had set aside beforehand. No solution energy was checked.", "known_errors": "Sites differ, so in nitrides and carbides a case's mean solution energy has a standard error of about 0.24 eV (34% of its typical size), and its mean barrier one of 0.23 eV (18%). In other hosts those are 0.16 eV (26%) and 0.18 eV (16%). A missed path leaves a barrier too high, and a missed site leaves a solution energy too high and usually its barrier too low. A settling of the glass that no run exposed counts as binding, and leaves a solution energy too low. The later rounds of the search lowered the first round's top by over 0.1 eV in 161 of 791 voids. In 5% of hops the motion across the top is chiefly the host's, so the barrier of the guest's own step may differ. In 15 cases, a search twice as hard from another seed moved 90 solution energies by a mean of 0.24 eV (31% of their mean size): 22 down and 14 up by over 0.1 eV, and at worst by 2.0. It moved 88 barriers by a mean of 0.29 eV (22% of their mean size): 22 down and 24 up by over 0.1 eV, and at worst by 2.5. It moved those 15 cases' mean barriers by a mean of 0.16 eV (12% of their mean size). Going from the one k-point to the mesh moved 1309 barriers of voids and vacancies by a mean of 0.05 eV (5% of their mean size), and a 3×3×3 mesh then moved 16 voids' barriers by a mean of 0.02 eV (1% of their mean size). VASP's r²SCAN, on the same structures, differed from 23 barriers by a mean of 0.005 eV (0.5% of their mean size). The test of a top's order left 13 voids' barriers unchanged, 12 of them in metallic glasses. Three more, in trial cells of nitrides, gave no comparison, as the repeat found a lower start. No larger cell was tried.", "the_host": {"cells": "3 periodic cells with no surface, chosen from four or five for a low energy and no strong Bragg peak, though so small a cell can be partly ordered or demixed. Learned potentials quenched them from the melt (NEP89, under 1 GPa, at about 2 and 30 K/ps; PET-MAD-S 1.6 at about 60 K/ps). The learned PET-MAD-S 1.6 annealed each briefly and kept whichever of 520 or more local disturbances, swaps of unlike atoms among them, lowered it, and r²SCAN relaxed it to about zero stress. Such a glass can still settle further, and a deposited film can be more porous, less pure or crystalline.", "atoms_in_a_cell": {"Ni": 55, "W": 45}, "in_r²SCAN_without_spin": {"density_g_cm3": 14.75, "one_cell's_rough_bulk_modulus_GPa": 280, "states_at_the_Fermi_level_per_eV_and_atom": 0.85, "mean_Bader_charges_e": {"Ni": -0.38, "W": 0.46}}}, "over_the_voids": {"solution_energy_eV": {"count": 6, "mean": {"r²SCAN": 2.26, "PBEsol": 2.03, "RPBE": 2.22}, "r²SCAN's_range": [1.88, 2.95], "r²SCAN's_standard_error": 0.15, "methods'_agreement_beyond_0.05_eV": {"on_each_member's_sign": {"agree": 6, "disagree": 0}, "on_each_pair's_order": {"agree": 14, "disagree": 0, "too_close_to_tell": 1}}}, "barrier_eV": {"count": 6, "mean": {"r²SCAN": 1.87, "PBEsol": 1.94, "RPBE": 1.77}, "r²SCAN's_range": [1.06, 2.95], "r²SCAN's_standard_error": 0.28, "methods'_agreement_beyond_0.05_eV": {"on_each_member's_sign": {"agree": 6, "disagree": 0}, "on_each_pair's_order": {"agree": 15, "disagree": 0}}}, "top_over_the_element_eV": {"count": 6, "mean": {"r²SCAN": 4.14, "PBEsol": 3.97, "RPBE": 3.99}, "r²SCAN's_range": [3.21, 5.32], "r²SCAN's_standard_error": 0.33, "methods'_agreement_beyond_0.05_eV": {"on_each_member's_sign": {"agree": 6, "disagree": 0}, "on_each_pair's_order": {"agree": 14, "disagree": 0, "too_close_to_tell": 1}}}}, "voids": [{"cell": 1, "took_the_site_of_a_host_atom": "Ni", "solution_energy_eV": {"r²SCAN": 2.15, "PBEsol": 1.93, "RPBE": 2.09}, "barrier_eV": {"r²SCAN": 1.06, "PBEsol": 1.05, "RPBE": 0.91}, "top_over_the_element_eV": {"r²SCAN": 3.21, "PBEsol": 2.98, "RPBE": 3.01}, "end_over_start_eV": {"r²SCAN": -1.07, "PBEsol": -1.08, "RPBE": -1.03}, "barrier_in_VASP_on_the_same_structures_eV": {"r²SCAN": 1.05}, "log10_of_the_hop's_rate_per_s": {"100 °C": {"r²SCAN": -1.5, "PBEsol": -1.3, "RPBE": 0.6, "spread": 2.1}, "400 °C": {"r²SCAN": 5.2, "PBEsol": 5.3, "RPBE": 6.3, "spread": 1.1}}, "in_r²SCAN": {"start's_distance_from_the_void_Å": 2.0, "at_the_start": {"neighbours": {"Ni": {"count": 6, "shortest_Å": 2.47, "mean_Å": 2.56}, "W": {"count": 6, "shortest_Å": 2.87, "mean_Å": 2.93}}, "charge_e": 0.07, "volume_Å³": 17.7, "moment_μB": 0.0, "atoms_near": "Ni -0.07 -1.98 1.47; Ni 0.77 2.08 -1.09; Ni 0.42 -2.20 -1.07; Ni 1.41 1.55 1.48; Ni -2.55 0.09 0.46; Ni 2.07 -0.92 1.55; W -1.22 2.47 0.80; W 0.74 -0.21 -2.82; W 2.78 -0.18 -0.92; W -1.71 1.68 -1.70; W -0.68 0.57 2.81; W -2.07 -2.14 -0.20; Ni -1.48 -1.33 -2.48"}, "host_atoms_displaced_over_1_Å_at_the_start": {"Ni": 6, "W": 1}, "rise_in_the_cell's_pressure_on_insertion_GPa": 4.79, "estimated_change_at_a_relaxed_volume_eV": {"solution_energy": -0.34, "barrier": -0.11}, "at_the_top": {"neighbours": {"Ni": {"count": 9, "shortest_Å": 2.41, "mean_Å": 2.73}, "W": {"count": 5, "shortest_Å": 2.74, "mean_Å": 3.07}}, "charge_e": 0.15, "volume_Å³": 18.3, "moment_μB": 0.0, "atoms_near": "Ni 0.68 -2.31 0.18; Ni 1.84 1.67 0.45; Ni -2.45 0.18 -0.82; Ni 2.55 -0.76 0.04; Ni 1.30 1.32 -1.93; W -0.80 2.57 -0.51; Ni -0.09 -1.57 2.29; Ni -2.29 -0.99 1.26; W -1.54 -1.91 -1.54; W -0.08 1.37 2.55; Ni 0.92 -1.66 -2.27; Ni 2.07 -0.18 2.37; W -1.15 1.43 -2.85; W -2.76 1.57 1.22"}, "moving_most_across_the_top": "Ni, 4.7 Å from the guest", "at_the_end": {"neighbours": {"Ni": {"count": 9, "shortest_Å": 2.59, "mean_Å": 2.75}, "W": {"count": 4, "shortest_Å": 2.81, "mean_Å": 3.03}}, "charge_e": 0.16, "volume_Å³": 18.7, "moment_μB": 0.0}, "jump_Å": 2.5, "neighbours_left_behind": 5, "other_atoms_that_moved_over_1_Å": ["W 2.6", "Ni 2.5", "Ni 2.4", "W 2.4"], "band": [[0.0, 0.0], [0.2, 0.14], [0.6, 0.49], [1.1, 0.84], [1.4, 0.97], [1.7, 0.8], [2.0, 0.59], [2.3, 0.23], [2.4, -0.15], [2.5, -0.78], [2.5, -1.13]], "other_bands'_tops_eV": ["0.97", "2.45 (unfinished)", "2.88 (unfinished)", "3.36 (unfinished)"], "moved_with_spin": false, "rise_in_the_cell's_pressure_from_start_to_top_GPa": 0.74}}, {"cell": 1, "took_the_site_of_a_host_atom": "W", "solution_energy_eV": {"r²SCAN": 2.37, "PBEsol": 2.07, "RPBE": 2.33}, "barrier_eV": {"r²SCAN": 2.95, "PBEsol": 3.12, "RPBE": 2.83}, "top_over_the_element_eV": {"r²SCAN": 5.32, "PBEsol": 5.19, "RPBE": 5.16}, "end_over_start_eV": {"r²SCAN": 2.69, "PBEsol": 2.86, "RPBE": 2.58}, "log10_of_the_hop's_rate_per_s": {"100 °C": {"r²SCAN": -26.9, "PBEsol": -29.2, "RPBE": -25.4, "spread": 3.8}, "400 °C": {"r²SCAN": -8.9, "PBEsol": -10.2, "RPBE": -8.1, "spread": 2.1}}, "in_r²SCAN": {"start's_distance_from_the_void_Å": 1.9, "at_the_start": {"neighbours": {"Ni": {"count": 4, "shortest_Å": 2.51, "mean_Å": 2.73}, "W": {"count": 9, "shortest_Å": 2.81, "mean_Å": 2.99}}, "charge_e": -0.03, "volume_Å³": 19.1, "moment_μB": 0.0, "atoms_near": "Ni -0.32 -0.68 -2.40; Ni 2.41 1.32 -0.25; W -2.40 1.38 0.44; Ni 2.07 -0.59 -1.82; W 0.60 -1.57 2.28; W 0.94 -2.63 -0.42; Ni 2.60 -0.93 0.61; W -0.38 1.49 2.42; W 0.92 1.67 -2.25; W 0.11 3.01 0.09; W -2.18 -0.90 1.88; Ni -1.48 -2.83 0.48; W 2.17 0.83 2.29; W -2.62 -1.51 -1.34"}, "host_atoms_displaced_over_1_Å_at_the_start": {"Ni": 1, "W": 1}, "rise_in_the_cell's_pressure_on_insertion_GPa": 4.74, "estimated_change_at_a_relaxed_volume_eV": {"solution_energy": -0.33, "barrier": -0.34}, "at_the_top": {"neighbours": {"Ni": {"count": 6, "shortest_Å": 2.32, "mean_Å": 2.76}, "W": {"count": 7, "shortest_Å": 2.55, "mean_Å": 3.16}}, "charge_e": 0.17, "volume_Å³": 19.5, "moment_μB": 0.0, "atoms_near": "Ni 1.39 -1.66 -0.85; Ni 1.19 0.98 -1.81; W -1.86 1.08 1.35; Ni 0.44 2.20 1.61; W -0.90 -2.39 1.11; Ni 2.94 0.27 -0.07; Ni 0.35 -1.07 2.80; W -1.28 2.63 -1.02; Ni 1.13 2.88 -0.43; W 2.21 0.53 2.33; Ni 0.69 -1.00 -3.10; W 2.43 -1.84 1.56; W -0.86 1.09 -3.18; W -0.47 -3.04 -1.73"}, "moving_most_across_the_top": "the guest", "at_the_end": {"neighbours": {"Ni": {"count": 6, "shortest_Å": 2.38, "mean_Å": 2.58}, "W": {"count": 5, "shortest_Å": 2.59, "mean_Å": 2.91}}, "charge_e": 0.04, "volume_Å³": 18.3, "moment_μB": 0.0}, "jump_Å": 2.72, "neighbours_left_behind": 7, "other_atoms_that_moved_over_1_Å": ["W 2.3", "Ni 1.4"], "band": [[0.0, 0.0], [0.1, 0.23], [0.1, 0.69], [0.1, 0.83], [0.2, 0.56], [0.3, 0.57], [0.6, 1.0], [1.2, 2.21], [2.0, 2.97], [2.4, 2.79], [2.7, 2.7]], "other_bands'_tops_eV": ["4.37 (unfinished)", "5.54 (unfinished)"], "moved_with_spin": false, "rise_in_the_cell's_pressure_from_start_to_top_GPa": 2.04}}, {"cell": 2, "took_the_site_of_a_host_atom": "Ni", "doubts": ["Some of these results are doubtful; see the notes after them."], "solution_energy_eV": {"r²SCAN": 1.88, "PBEsol": 1.62, "RPBE": 1.86}, "barrier_eV": {"r²SCAN": 2.19, "PBEsol": 2.3, "RPBE": 2.18}, "top_over_the_element_eV": {"r²SCAN": 4.07, "PBEsol": 3.92, "RPBE": 4.04}, "end_over_start_eV": {"r²SCAN": 1.24, "PBEsol": 1.43, "RPBE": 1.25}, "log10_of_the_hop's_rate_per_s": {"100 °C": {"r²SCAN": -16.7, "PBEsol": -18.2, "RPBE": -16.6, "spread": 1.6}, "400 °C": {"r²SCAN": -3.2, "PBEsol": -4.1, "RPBE": -3.2, "spread": 0.9}}, "in_r²SCAN": {"start's_distance_from_the_void_Å": 1.3, "at_the_start": {"neighbours": {"Ni": {"count": 5, "shortest_Å": 2.46, "mean_Å": 2.64}, "W": {"count": 8, "shortest_Å": 2.75, "mean_Å": 2.98}}, "charge_e": 0.02, "volume_Å³": 18.2, "moment_μB": 0.0, "atoms_near": "Ni -1.71 0.16 1.76; Ni -2.53 0.29 -0.69; Ni -1.77 -1.96 -0.10; Ni -0.90 1.91 -1.70; Ni 0.51 -2.56 0.82; W 1.42 0.58 -2.28; W 2.54 -1.08 0.28; W 0.56 1.61 2.21; W -1.09 -0.58 -2.58; W 0.44 -2.58 -1.67; W -1.63 2.59 0.59; Ni 2.79 1.49 0.31; W 0.87 -1.07 2.91; W 1.04 3.07 -0.23"}, "host_atoms_displaced_over_1_Å_at_the_start": {"Ni": 1}, "rise_in_the_cell's_pressure_on_insertion_GPa": 4.28, "estimated_change_at_a_relaxed_volume_eV": {"solution_energy": -0.27, "barrier": -0.13}, "at_the_top": {"neighbours": {"Ni": {"count": 4, "shortest_Å": 2.46, "mean_Å": 2.62}, "W": {"count": 9, "shortest_Å": 2.73, "mean_Å": 3.0}}, "charge_e": -0.03, "volume_Å³": 18.7, "moment_μB": 0.0, "atoms_near": "Ni -1.70 0.41 1.73; Ni -2.46 0.08 -0.60; Ni 0.85 -2.50 0.70; W 1.53 0.82 -2.11; Ni -0.92 2.02 -1.60; W 2.66 -0.89 0.36; W -1.06 -0.37 -2.60; W 0.64 -0.96 2.62; W 0.63 1.76 2.19; W 0.72 -2.17 -1.99; W -1.64 -2.12 1.68; W 1.07 3.13 -0.15; W -1.59 2.89 0.66; Ni -0.75 -3.25 -0.55; Ni 2.99 1.68 0.53"}, "moving_most_across_the_top": "Ni, 3.4 Å from the guest", "at_the_end": {"neighbours": {"Ni": {"count": 7, "shortest_Å": 2.52, "mean_Å": 2.72}, "W": {"count": 5, "shortest_Å": 2.82, "mean_Å": 2.97}}, "charge_e": 0.15, "volume_Å³": 19.4, "moment_μB": 0.0}, "jump_Å": 2.17, "neighbours_left_behind": 7, "other_atoms_that_moved_over_1_Å": ["Ni 3.9", "Ni 1.6", "W 1.1"], "band": [[0.0, 0.0], [0.1, 0.17], [0.1, 0.88], [0.2], [0.2, 2.06], [0.2, 2.21], [0.2, 1.89], [0.3, 1.27], [0.5, 0.96], [1.1, 1.54], [2.2, 1.24]], "band's_warnings": ["neb_end_point"], "other_bands'_tops_eV": ["2.77", "3.79 (unfinished)", "3.82 (unfinished)"], "moved_with_spin": false, "rise_in_the_cell's_pressure_from_start_to_top_GPa": 0.93}, "notes_on_the_results": {"doubts": ["The motion across the top is chiefly that of other atoms, so the barrier of the hopping atom's own step may differ."]}}, {"cell": 2, "took_the_site_of_a_host_atom": "Ni", "solution_energy_eV": {"r²SCAN": 2.03, "PBEsol": 1.7, "RPBE": 1.99}, "barrier_eV": {"r²SCAN": 1.23, "PBEsol": 1.35, "RPBE": 1.09}, "top_over_the_element_eV": {"r²SCAN": 3.26, "PBEsol": 3.05, "RPBE": 3.08}, "end_over_start_eV": {"r²SCAN": -0.33, "PBEsol": -0.29, "RPBE": -0.36}, "log10_of_the_hop's_rate_per_s": {"100 °C": {"r²SCAN": -3.8, "PBEsol": -5.4, "RPBE": -1.9, "spread": 3.5}, "400 °C": {"r²SCAN": 3.9, "PBEsol": 3.0, "RPBE": 5.0, "spread": 2.0}}, "in_r²SCAN": {"start's_distance_from_the_void_Å": 2.0, "at_the_start": {"neighbours": {"Ni": {"count": 4, "shortest_Å": 2.62, "mean_Å": 2.72}, "W": {"count": 9, "shortest_Å": 2.74, "mean_Å": 2.99}}, "charge_e": -0.07, "volume_Å³": 19.2, "moment_μB": 0.0, "atoms_near": "Ni 0.50 -2.53 -0.48; Ni -1.54 2.02 0.72; Ni 0.94 2.49 0.50; W -1.87 -1.92 0.55; W 0.65 -1.56 2.20; W 2.28 1.11 -1.13; W -0.79 2.07 -1.68; Ni -1.10 -1.68 -2.09; W 2.78 -0.04 1.31; W 0.27 1.43 2.73; W 1.43 -1.22 -2.51; W -2.10 0.15 2.42; W -2.76 0.32 -1.76"}, "host_atoms_displaced_over_1_Å_at_the_start": {"Ni": 3, "W": 1}, "rise_in_the_cell's_pressure_on_insertion_GPa": 4.21, "estimated_change_at_a_relaxed_volume_eV": {"solution_energy": -0.26, "barrier": -0.15}, "at_the_top": {"neighbours": {"Ni": {"count": 6, "shortest_Å": 2.45, "mean_Å": 2.74}, "W": {"count": 6, "shortest_Å": 2.74, "mean_Å": 2.84}}, "charge_e": -0.11, "volume_Å³": 18.6, "moment_μB": 0.0, "atoms_near": "Ni -0.44 0.49 2.36; Ni -1.05 -2.12 -0.71; Ni 1.50 0.83 -1.80; W -2.73 0.03 -0.25; W 2.55 0.83 0.59; W 1.91 -1.67 -1.09; W -1.10 2.36 0.94; Ni 0.67 -2.52 1.02; W -1.03 -0.21 -2.73; Ni -0.65 2.20 -2.04; W -1.72 -1.73 1.94; Ni 1.21 2.88 -0.39; Ni 1.10 2.29 2.11"}, "moving_most_across_the_top": "Ni, 2.5 Å from the guest", "at_the_end": {"neighbours": {"Ni": {"count": 7, "shortest_Å": 2.49, "mean_Å": 2.76}, "W": {"count": 6, "shortest_Å": 2.69, "mean_Å": 2.96}}, "charge_e": -0.01, "volume_Å³": 19.0, "moment_μB": 0.0}, "jump_Å": 2.31, "neighbours_left_behind": 6, "other_atoms_that_moved_over_1_Å": ["Ni 2.6", "W 2.5"], "band": [[0.0, 0.0], [0.2, 0.19], [0.5, 0.88], [0.8, 1.27], [1.2, 1.21], [1.6, 1.28], [1.7, 0.97], [1.8, 0.39], [2.0, -0.08], [2.2, -0.32], [2.3, -0.33]], "other_bands'_tops_eV": ["2.53 (unfinished)", "2.96 (unfinished)", "3.01 (unfinished)"], "moved_with_spin": false, "rise_in_the_cell's_pressure_from_start_to_top_GPa": 1.06}}, {"cell": 3, "took_the_site_of_a_host_atom": "Ni", "doubts": ["Some of these results are doubtful; see the notes after them."], "solution_energy_eV": {"r²SCAN": 2.95, "PBEsol": 2.81, "RPBE": 2.87}, "barrier_eV": {"r²SCAN": 1.7, "PBEsol": 1.76, "RPBE": 1.56}, "top_over_the_element_eV": {"r²SCAN": 4.65, "PBEsol": 4.57, "RPBE": 4.44}, "end_over_start_eV": {"r²SCAN": 0.35, "PBEsol": 0.33, "RPBE": 0.41}, "log10_of_the_hop's_rate_per_s": {"100 °C": {"r²SCAN": -10.1, "PBEsol": -10.9, "RPBE": -8.2, "spread": 2.7}, "400 °C": {"r²SCAN": 0.4, "PBEsol": 0.0, "RPBE": 1.5, "spread": 1.5}}, "in_r²SCAN": {"start's_distance_from_the_void_Å": 2.0, "at_the_start": {"neighbours": {"Ni": {"count": 5, "shortest_Å": 2.58, "mean_Å": 2.78}, "W": {"count": 7, "shortest_Å": 2.76, "mean_Å": 2.85}}, "charge_e": -0.16, "volume_Å³": 18.9, "moment_μB": 0.0, "atoms_near": "Ni 1.42 0.05 2.16; Ni 0.57 -0.02 -2.57; Ni -1.11 -0.77 2.36; W 0.62 -2.51 -0.98; W -1.90 -2.03 0.06; Ni 2.39 -1.37 0.40; W -0.53 1.77 2.10; W 0.05 2.77 -0.45; W -2.20 0.84 -1.53; W 2.58 0.98 -0.75; W 0.31 -2.60 1.73; Ni -1.23 -1.50 -2.50; Ni 2.04 2.18 1.32; Ni -2.56 1.94 0.67; Ni 2.63 -1.34 -1.98"}, "host_atoms_displaced_over_1_Å_at_the_start": {"Ni": 4}, "rise_in_the_cell's_pressure_on_insertion_GPa": 5.34, "estimated_change_at_a_relaxed_volume_eV": {"solution_energy": -0.42, "barrier": -0.15}, "at_the_top": {"neighbours": {"Ni": {"count": 7, "shortest_Å": 2.52, "mean_Å": 2.82}, "W": {"count": 7, "shortest_Å": 2.75, "mean_Å": 2.97}}, "charge_e": 0.01, "volume_Å³": 19.0, "moment_μB": 0.0}, "moving_most_across_the_top": "Ni, 3.2 Å from the guest", "at_the_end": {"neighbours": {"Ni": {"count": 6, "shortest_Å": 2.51, "mean_Å": 2.57}, "W": {"count": 6, "shortest_Å": 2.75, "mean_Å": 2.95}}, "charge_e": 0.02, "volume_Å³": 17.9, "moment_μB": 0.0}, "jump_Å": 2.33, "neighbours_left_behind": 6, "other_atoms_that_moved_over_1_Å": ["Ni 2.6", "Ni 2.6", "Ni 2.3"], "band": [[0.0, 0.0], [0.1, 0.27], [0.1, 0.55], [0.2, 0.79], [0.6, 1.33], [0.7, 1.72], [0.7, 1.48], [1.2, 1.5], [1.8, 1.38], [2.1, 0.67], [2.3, 0.35]], "other_bands'_tops_eV": ["1.76", "1.98 (unfinished)", "2.34 (unfinished)"], "moved_with_spin": false, "rise_in_the_cell's_pressure_from_start_to_top_GPa": 0.88}, "notes_on_the_results": {"doubts": ["The motion across the top is chiefly that of other atoms, so the barrier of the hopping atom's own step may differ."]}}, {"cell": 3, "took_the_site_of_a_host_atom": "Ni", "solution_energy_eV": {"r²SCAN": 2.21, "PBEsol": 2.04, "RPBE": 2.2}, "barrier_eV": {"r²SCAN": 2.11, "PBEsol": 2.06, "RPBE": 2.02}, "top_over_the_element_eV": {"r²SCAN": 4.33, "PBEsol": 4.1, "RPBE": 4.22}, "end_over_start_eV": {"r²SCAN": 0.97, "PBEsol": 1.04, "RPBE": 0.82}, "log10_of_the_hop's_rate_per_s": {"100 °C": {"r²SCAN": -15.7, "PBEsol": -14.9, "RPBE": -14.4, "spread": 1.3}, "400 °C": {"r²SCAN": -2.7, "PBEsol": -2.3, "RPBE": -2.0, "spread": 0.7}}, "in_r²SCAN": {"start's_distance_from_the_void_Å": 1.6, "at_the_start": {"neighbours": {"Ni": {"count": 9, "shortest_Å": 2.53, "mean_Å": 2.76}, "W": {"count": 6, "shortest_Å": 2.94, "mean_Å": 3.04}}, "charge_e": 0.15, "volume_Å³": 18.5, "moment_μB": 0.0, "atoms_near": "Ni -1.88 1.53 -0.72; Ni 0.04 0.47 2.57; Ni 0.04 -1.91 -1.81; Ni 0.53 1.95 -1.71; Ni 2.19 0.36 1.50; Ni -1.19 -0.02 -2.52; Ni 1.43 0.02 -2.50; W -2.41 -1.57 -0.64; W 0.96 -1.83 2.10; W 2.42 -1.57 -0.61; W 0.43 2.93 0.63; Ni -2.05 1.43 1.73; Ni -0.01 -3.04 0.33; W -1.97 -1.24 2.06; W 3.03 1.05 -0.73"}, "host_atoms_displaced_over_1_Å_at_the_start": {"Ni": 2}, "rise_in_the_cell's_pressure_on_insertion_GPa": 4.87, "estimated_change_at_a_relaxed_volume_eV": {"solution_energy": -0.35, "barrier": -0.13}, "at_the_top": {"neighbours": {"Ni": {"count": 6, "shortest_Å": 2.44, "mean_Å": 2.61}, "W": {"count": 5, "shortest_Å": 2.95, "mean_Å": 3.09}}, "charge_e": 0.22, "volume_Å³": 18.8, "moment_μB": 0.0, "atoms_near": "Ni 0.14 0.96 -2.24; Ni 1.86 -1.02 1.30; Ni -2.28 0.25 -1.03; Ni -0.50 -0.91 2.30; Ni 2.16 1.53 0.98; Ni -2.43 0.23 1.47; W -1.83 -2.29 -0.34; W 2.71 -0.19 -1.17; W -0.54 1.70 2.42; W 0.34 3.00 -0.23; Ni 1.08 -1.10 -2.86; Ni 2.21 2.01 -1.62; Ni -1.46 -1.29 -2.79; Ni -1.60 2.41 -1.90; W 0.33 -3.09 1.65; W -2.39 2.60 0.43; W 2.02 -2.76 -0.97"}, "moving_most_across_the_top": "the guest", "at_the_end": {"neighbours": {"Ni": {"count": 6, "shortest_Å": 2.52, "mean_Å": 2.64}, "W": {"count": 6, "shortest_Å": 2.71, "mean_Å": 2.92}}, "charge_e": -0.02, "volume_Å³": 18.2, "moment_μB": 0.0}, "jump_Å": 2.47, "neighbours_left_behind": 7, "other_atoms_that_moved_over_1_Å": ["W 2.8", "W 2.4", "W 2.0", "Ni 1.8", "W 1.4", "Ni 1.2"], "band": [[0.0, 0.0], [0.1, 0.27], [0.5, 1.37], [0.9, 2.11], [1.3], [1.7, 2.22], [1.9, 2.14], [2.0, 1.82], [2.1, 1.71], [2.3, 1.4], [2.5, 0.96]], "other_bands'_tops_eV": ["2.43", "2.85 (unfinished)", "3.19 (unfinished)", "4.32 (unfinished)"], "moved_with_spin": false, "rise_in_the_cell's_pressure_from_start_to_top_GPa": 0.82}}], "run_times": ["a search for paths on the learned potential PET-MAD-S 1.6 (101 atoms): 3,071 s on 16 vCPUs (Intel Xeon).", "r²SCAN relaxations and elastic bands in our DFT code, for a guest in a void, 16 runs (101 atoms): 31 to 113 s each on one H100.", "searches for saddles and their ends with a learned potential, and not DFT, 8 runs (101 atoms): 13 to 53 s each on one shared H100.", "a search for paths on the learned potential PET-MAD-S 1.6, 2 runs (101 atoms): 1,668 to 2,238 s each on 4 vCPUs (AMD EPYC).", "searches for lower electronic states, and single points in r²SCAN, PBEsol and RPBE, in our DFT code, 7 runs (100 to 101 atoms): 49 to 144 s each on one H100.", "r²SCAN relaxation of an element's crystal in our DFT code (2 atoms): 18 s on 8 vCPUs (AMD EPYC).", "PBEsol relaxation of an element's crystal in our DFT code (2 atoms): 12 s on 8 vCPUs (AMD EPYC).", "RPBE relaxation of an element's crystal in our DFT code (2 atoms): 13 s on 8 vCPUs (AMD EPYC).", "searches for lower electronic states, and single points in r²SCAN, PBEsol and RPBE, in our DFT code, 2 runs (100 atoms): 46 to 49 s each on one H200."]}